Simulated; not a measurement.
{"formula": "Sr2PdAuN", "space_group": "P4/mmm", "property": "relaxed structure and formation energy", "method": {"name": "r²SCAN", "program": "dft", "known_error": "On compounds other than oxides and halides in our tests, it missed measured formation enthalpies by 0.06 eV per atom and volumes by 1.6% on average. Its competing phases and elements may have used any of our builds. Put on one zero, their energies agreed within 0.13 meV per atom in nine of ten, but about one magnetic run in fifty ended in another state."}, "notes": ["A learned potential took the relaxation's first steps, and DFT finished it. No distortion of lower symmetry was looked for, except any that an order of spins or orbitals brings, so the crystal may be unstable against one.", "The values with spin–orbit coupling rest on a further run, with no atom moved and the spins started along c. All the others leave it out.", "The hull is built from a list of measured and predicted phases of these elements, in the same method. Most of those were relaxed by a learned potential and then loosely by DFT, which in a few left the potential's cell as it was.", "In our tests the cohesive energies of 22 transition metals missed by 0.4 eV per atom on average, and a compound carries its elements' errors in proportion.", "The states at the Fermi level are averaged over about 0.1 eV.", "The formation energy is relative to fcc Sr (ferromagnetic in r²SCAN, unlike the real metal; the moments lower that metal by about 8 meV per Sr atom), fcc Pd (ferromagnetic in r²SCAN, unlike the real metal; the moments lower that metal by about 10 meV per Pd atom), fcc Au and N₂ molecules.", "Our list of phases has no other structure of this formula, so none was compared."], "caution": "Some of these results are doubtful; see the notes after them.", "structure": {"cell": {"a": 5.284, "c": 3.97}, "sites": [["Sr", "2e", 0, 0.5, 0.5], ["Pd", "1a", 0, 0, 0], ["Au", "1c", 0.5, 0.5, 0], ["N", "1b", 0, 0, 0.5]], "relaxed_in": "r²SCAN", "before_relaxation": {"source": "a calculated one from the Alexandria database", "space_group": "P4/mmm", "cell": {"a": 5.357, "c": 3.979}, "sites": [["Sr", "2e", 0, 0.5, 0.5], ["Pd", "1a", 0, 0, 0], ["Au", "1c", 0.5, 0.5, 0], ["N", "1b", 0, 0, 0.5]]}}, "values": {"formation_energy_eV_per_atom": -0.668, "energy_above_hull_meV_per_atom": 55, "cohesive_energy_eV_per_atom": 3.85, "band_gap_eV": 0.0, "states_at_fermi_level_per_eV_per_atom": 0.41, "unenhanced_sommerfeld_coefficient_mJ_per_K2_per_mol_of_atoms": 0.96, "density_g_per_cm3": 7.38, "volume_Å3_per_atom": 22.17, "magnetic_order": "antiferromagnetic", "kind_of_order_is_decided_in_this_method": false, "net_moment_μB_per_formula_unit": 0.0, "formation_energy_with_spin_orbit_eV_per_atom": -0.659, "band_gap_with_spin_orbit_eV": 0.0, "states_at_fermi_level_with_spin_orbit_per_eV_per_atom": 0.4, "dimensions_of_bonding": 3, "is_polar": false, "nearest_neighbours_Å": {"Pd–N": 1.98, "Sr–N": 2.64, "Sr–Au": 3.3}, "neighbours": {"Sr": "2 N at 2.64 Å (180° apart), 4 Pd at 3.30 Å and 4 Au at 3.30 Å", "Pd": "2 N at 1.98 Å (180° apart) and 8 Sr at 3.30 Å", "Au": "8 Sr at 3.30 Å", "N": "2 Pd at 1.98 Å (180° apart) and 4 Sr at 2.64 Å [NPd₂Sr₄ octahedron]"}, "shortest_distances_of_other_pairs_Å": {"Sr–Sr": 3.74, "Pd–Au": 3.74, "Pd–Pd": 3.97, "Au–Au": 3.97}, "lowest_mixture_of_other_formulas": [{"formula": "SrAu", "space_group": "P2_1/m", "share_of_atoms": 0.4, "formation_energy_eV_per_atom": -0.822, "structure_is_from": "the Materials Project"}, {"formula": "SrN2", "space_group": "I4/mmm", "share_of_atoms": 0.3, "formation_energy_eV_per_atom": -0.654, "structure_is_from": "the Materials Project"}, {"formula": "SrPd2", "space_group": "Fd-3m", "share_of_atoms": 0.3, "formation_energy_eV_per_atom": -0.661, "structure_is_from": "the Materials Project"}], "energy_above_that_mixture_meV_per_atom": 55}, "notes_on_the_results": {"notes": ["The magnetic order is undecided, since the lowest states are too close to rank with confidence. Only some starts reach its moments, and DFT often gives such a metal moments that the real one lacks, so this one's may not be real."]}, "run_times": {"relaxation_and_ground_state": ["The learned potential PET-MAD, first guess at the structure, which DFT may not use (5 atoms): 15 s on 4 vCPUs (AMD EPYC).", "r²SCAN single point, 14 runs: from 6 s (5 atoms, 300 k-points, light settings) to 34 s (10 atoms, 160 k-points, spin-polarised, light settings) on 4 vCPUs (AMD EPYC), summing to 3.0 min.", "r²SCAN single point (10 atoms, 400 k-points, spin-polarised): 18 s on 16 vCPUs (AMD EPYC).", "r²SCAN relaxation, 4 runs (5 atoms, 4 steps): from 17 s (784 k-points) to 25 s (350 k-points, spin-polarised) on 4 vCPUs (AMD EPYC), summing to 87 s.", "r²SCAN relaxation, 2 runs (10 atoms, spin-polarised): 16 s (180 k-points, 3 steps) and 20 s (400 k-points, 4 steps) on 16 vCPUs (AMD EPYC).", "r²SCAN single point with band energies (10 atoms, 400 k-points, bands at 128 k-points, spin-polarised): 20 s on 16 vCPUs (AMD EPYC).", "r²SCAN single point with density of states (10 atoms, 108 k-points, 864-point k-mesh for the density of states, spin-polarised): 21 s on 16 vCPUs (AMD EPYC).", "r²SCAN+SOC single point with density of states (10 atoms, 108 k-points, 864-point k-mesh for the density of states): 40 s on 16 vCPUs (AMD EPYC).", "Together these used 55 vCPU-minutes."]}}